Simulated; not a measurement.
{"formula": "Na2InTiS4", "space_group": "P2/m", "property": "Bader charges", "method": {"name": "r²SCAN, with Bader's analysis of the density", "program": "our DFT code", "known_error": "In our tests on over 100 crystals, our DFT code's and VASP's mean charges of an element differed by 0.01 e in the median, and by about 0.3 e at most, in perchlorates, where our DFT code's match a calculation with all the electrons."}, "notes": ["Sites are numbered by element in the order of the structure's list, and are given only where an element's atoms differ by 0.05 e or more.", "A Bader charge is not an oxidation state: in a salt it's usually smaller, and in an alloy it also counts how the atoms share the space.", "Our own script averages the atoms' charges, and gives any maximum of the density on a bond between two like atoms of a non-metal or metalloid to those atoms.", "The remaining notes are on the crystal's structure and ground state.", "r²SCAN can choose the wrong magnetic order, or give one to a crystal that really has none."], "caution": "The crystal's structure or ground state is in some doubt; see the notes after the results.", "values": {"mean_charges_e": {"Na": 0.86, "In": 1.43, "Ti": 1.76, "S": -1.23}, "charges_of_unlike_sites_e": {"S1": -1.2, "S2": -1.26}, "mean_basin_volumes_Å3": {"Na": 9.1, "In": 14.9, "Ti": 10.1, "S": 29.2}}, "structure": {"cell": {"a": 6.578, "b": 3.714, "c": 6.901, "beta": 108.36}, "sites": [["Na", "1a", 0, 0, 0], ["Na", "1e", 0.5, 0.5, 0], ["In", "1f", 0, 0.5, 0.5], ["Ti", "1g", 0.5, 0, 0.5], ["S", "2m", 0.2493, 0, 0.7156], ["S", "2n", 0.274, 0.5, 0.2862]], "relaxed_in": "r²SCAN", "starting_structure": "a calculated one from the Alexandria database"}, "ground_state": {"method": "r²SCAN", "program": "our DFT code", "energy_above_hull_meV_per_atom": 31, "magnetic_order": "antiferromagnetic"}, "notes_on_the_results": {"notes": ["The remaining notes are on the crystal's structure and ground state.", "Calculated moments can open a gap as narrow as this crystal's in one that is really a metal, as r²SCAN's do in TaSe₂, though a real gap may also be wider."]}, "run_times": {"this_property": ["Our DFT code, r²SCAN single point with Bader charges, with its SCF unconverged (32 atoms, 150 k-points, spin-polarised): 13 min on 16 vCPUs (Intel Xeon).", "Our DFT code, r²SCAN single point with Bader charges (32 atoms, 150 k-points, spin-polarised): 13 min on 32 vCPUs (Intel Xeon).", "Together these used 10 vCPU-hours."]}}